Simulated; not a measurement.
{"formula": "La2CuGe2", "space_group": "C2/m", "property": "magnetic moments under pressure", "method": {"name": "r²SCAN, from cells of slightly less and more volume with the shape and atoms relaxed, at 0 K", "program": "dft", "known_error": "In our tests of r²SCAN on three strongly magnetic metals, the net moment's fall with pressure was within 12% of the measured one in two of them, but three times too small in YFe₂, and in 29 crystals whose d ln m/d ln V was 1 or more, another meta-GGA found no magnetic order in half, and typically differed by a factor of two in the rest."}, "caution": "The crystal's structure or ground state is in some doubt; see the notes after the results.", "values": {"log_moment_slope_with_log_volume": 1.05, "hydrostatic_bulk_modulus_GPa": 69.4}, "structure": {"cell": {"a": 11.305, "b": 4.367, "c": 11.028, "beta": 118.62}, "sites": [["La", "4i", 0.1093, 0, 0.4112], ["La", "4i", 0.2896, 0, 0.8502], ["Cu", "4i", 0.4472, 0, 0.1866], ["Ge", "4i", 0.0418, 0, 0.9126], ["Ge", "4i", 0.3899, 0, 0.3808]], "relaxed_in": "r²SCAN", "starting_structure": "a calculated one from the Alexandria database"}, "ground_state": {"method": "r²SCAN", "program": "dft", "energy_above_hull_meV_per_atom": 46, "magnetic_order": "antiferromagnetic"}, "notes_on_the_results": {"notes": ["With 2% less and more volume (steps of 0.02 in ln V), and the shape and atoms relaxed, in the same magnetic order, the pressure changes by +1.43 and −1.34 GPa, which is a bulk modulus of 69.4 GPa. Each 1% of volume changes a by 0.40%, b by 0.28% and c by 0.24%, and the angles too.", "The integral of the spin density's size, which is 0.13 μB per atom, changes by −2.35% when squeezed and by +1.87% when stretched, so d ln m/d ln V is 1.05.", "The remaining notes are on the crystal's structure and ground state.", "DFT often gives a metal weak moments that the real one lacks, so this one's may not be real."]}, "run_times": {"this_property": ["r²SCAN relaxation in a fixed cell, 7 runs (20 atoms, 216 k-points, spin-polarised): from 2.3 min (3 steps) to 5.3 min (5 steps) on 16 vCPUs (Intel Xeon), summing to 27 min."]}}